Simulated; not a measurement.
{"formula": "YSc2Se4", "space_group": "P2/m", "property": "relaxed structure and formation energy", "method": {"name": "r²SCAN", "program": "dft", "known_error": "On compounds other than oxides and halides in our tests, it missed measured formation enthalpies by 0.06 eV per atom and volumes by 1.6% on average. Its competing phases and elements may have used any of our builds. Put on one zero, their energies agreed within 0.13 meV per atom in nine of ten, but about one magnetic run in fifty ended in another state."}, "notes": ["A learned potential took the relaxation's first steps, and DFT finished it. No distortion of lower symmetry was looked for, except any that an order of spins or orbitals brings, so the crystal may be unstable against one.", "The hull is built from a list of measured and predicted phases of these elements, in the same method. Most of those were relaxed by a learned potential and then loosely by DFT, which in a few left the potential's cell as it was.", "In our tests the cohesive energies of 22 transition metals missed by 0.4 eV per atom on average, and a compound carries its elements' errors in proportion.", "The states at the Fermi level are averaged over about 0.1 eV.", "A label such as Sc1 counts that element's sites, in the structure's order.", "The formation energy is relative to hcp Y (ferromagnetic in r²SCAN, unlike the real metal; the moments lower that metal by about 40 meV per Y atom), hcp Sc (ferromagnetic in r²SCAN, unlike the real metal; the moments lower that metal by about 40 meV per Sc atom) and trigonal Se.", "Our list of phases has no other structure of this formula, so none was compared."], "structure": {"cell": {"a": 6.673, "b": 3.916, "c": 6.878, "beta": 108.02}, "sites": [["Y", "1a", 0, 0, 0], ["Sc", "1f", 0, 0.5, 0.5], ["Sc", "1g", 0.5, 0, 0.5], ["Se", "2m", 0.2445, 0, 0.7328], ["Se", "2n", 0.2613, 0.5, 0.2587]], "relaxed_in": "r²SCAN", "before_relaxation": {"source": "a calculated one from the Alexandria database", "space_group": "P2/m", "cell": {"a": 6.691, "b": 3.923, "c": 6.898, "beta": 107.87}, "sites": [["Y", "1a", 0, 0, 0], ["Sc", "1f", 0, 0.5, 0.5], ["Sc", "1g", 0.5, 0, 0.5], ["Se", "2m", 0.2454, 0, 0.7333], ["Se", "2n", 0.2631, 0.5, 0.2577]]}}, "values": {"formation_energy_eV_per_atom": -2.037, "energy_above_hull_meV_per_atom": 2, "cohesive_energy_eV_per_atom": 5.22, "band_gap_eV": 0.0, "states_at_fermi_level_per_eV_per_atom": 0.3, "unenhanced_sommerfeld_coefficient_mJ_per_K2_per_mol_of_atoms": 0.7, "density_g_per_cm3": 4.81, "volume_Å3_per_atom": 24.41, "magnetic_order": "none", "dimensions_of_bonding": 3, "is_polar": false, "nearest_neighbours_Å": {"Sc–Se": 2.68, "Y–Se": 2.81}, "neighbours": {"Y": "6 Se (2 at 2.81 and 4 at 2.85 Å) [YSe₆ octahedron, angles 87 to 93°]", "Sc1": "6 Se (4 at 2.73 and 2 at 2.75 Å) [ScSe₆ octahedron]", "Sc2": "6 Se (2 at 2.68 and 4 at 2.74 Å) [ScSe₆ octahedron]", "Se1": "3 Sc (1 at 2.68 and 2 at 2.73 Å) and 1 Y at 2.81 Å", "Se2": "3 Sc (2 at 2.74 and 1 at 2.75 Å) and 2 Y at 2.85 Å"}, "shortest_distances_of_other_pairs_Å": {"Sc–Sc": 3.87, "Y–Y": 3.92, "Y–Sc": 3.96}, "lowest_mixture_of_other_formulas": [{"formula": "Sc5Se6", "space_group": "C2/m", "share_of_atoms": 0.393, "formation_energy_eV_per_atom": -1.941, "structure_is_from": "Alexandria"}, {"formula": "Y2Se3", "space_group": "Fddd", "share_of_atoms": 0.357, "formation_energy_eV_per_atom": -2.198, "structure_is_from": "the Materials Project"}, {"formula": "Sc3Se4", "space_group": "C2/m", "share_of_atoms": 0.25, "formation_energy_eV_per_atom": -1.966, "structure_is_by_analogy": true}], "energy_above_that_mixture_meV_per_atom": 2}, "notes_on_the_results": {"notes": ["Through its 6 Se, Y shares edges with 2 Y and 6 Sc, and corners with 6 Sc. Through its 6 Se, Sc1 shares edges with 4 Y and 6 Sc. Through its 6 Se, Sc2 shares edges with 2 Y and 6 Sc, and corners with 6 Y.", "The relaxed crystal is itself among the listed phases, one from Alexandria.", "No lower state came from starting with parallel or opposed spins."]}, "run_times": {"relaxation_and_ground_state": ["The learned potential PET-MAD, first guess at the structure, which DFT may not use (7 atoms): 13 s on 4 vCPUs (AMD EPYC).", "r²SCAN single point, 9 runs (7 atoms): from 10 s (200 k-points, light settings) to 23 s (490 k-points) on 4 vCPUs (AMD EPYC), summing to 2.2 min.", "r²SCAN single point, 4 runs (14 atoms, spin-polarised, light settings): from 10 s (105 k-points) to 16 s (120 k-points) on 16 vCPUs (AMD EPYC), summing to 51 s.", "r²SCAN relaxation (7 atoms, 240 k-points, 4 steps): 10 s on 16 vCPUs (AMD EPYC).", "r²SCAN single point with band energies (7 atoms, 250 k-points, bands at 366 k-points): 11 s on 16 vCPUs (AMD EPYC).", "Together these used 29 vCPU-minutes."]}}